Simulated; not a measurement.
{"material": "amorphous Sc₀.₈Ti₀.₂O₁.₆ on InP", "family": "amorphous insulators on silicon, germanium and other cubic channels", "design": {"channel": "InP", "host": "Sc", "guest": "Ti", "share": 0.2, "nitrogen": 0}, "what": "one cell of amorphous Sc₀.₈Ti₀.₂O₁.₆", "formula": "Sc32Ti8O64", "method": "Quenched from the melt with the learned potential PET-MAD, which also gave the vibrations, and relaxed with its cell in r²SCAN (our DFT code). The gap with vibrations is from one snapshot, so its difference from the gap at rest is noisy. A gap is at Γ. It passes over one filled level for every 20 anions, and up to as many empty ones that are spread over fewer than ten atoms. The optical permittivity is from r²SCAN in VASP.", "check_against_measurements": {"summary": "This method failed its check, against internal photoemission from one group on 12 channels and photoemission from seven groups on silicon. Between channels, a change in the insulator's conduction edge over the channel's valence edge was 0.68 eV off (root mean square), where 0.5 was allowed and predicting no change gives 0.70. A change of insulator was 0.69 eV off for electrons, against 0.64, and 0.87 for holes, against 0.92. Without silica, both were about twice as far off as predicting no change. Against internal photoemission, the conduction edges of insulators other than silica lay 0.5 eV too low on silicon, on average, and 0.5 eV too high on germanium. Barriers for holes were 0.7 eV too high on average, and Al₂O₃'s and HfO₂'s on silicon 0.9 to 2.3 eV too high. Nine of the alloy channels weren't compared, SiGe among them. The channel's gap, which the barrier for electrons subtracts, is unchecked, as are the density, the permittivity and the bonds.", "properties": {}}, "caveats": ["By our own rule, a cell is partly crystallised if its cations' strongest Bragg peak is over half a perfect crystal's. Glassy ones have 0.15 to 0.4 of it, and some lie between.", "The hybrid's gaps of these glasses can miss those of real films by about 2 eV either way. Silica's is 9.9 eV against a measured 8.9 (Afanas'ev and Stesmans, 2000)."], "quench_ps": 13.8, "partly_crystallised": false, "density_g_cm3": 3.583, "optical_permittivity_zz": 4.153, "gap_ev": {"r2scan": 3.95, "hse06": 5.202, "dielectric_dependent_pbe0": 5.881, "dielectric_dependent_pbe0_with_vibrations": 5.617}, "cations": {"Sc": {"anions_around": 5.844, "median_bond_angstrom": 2.112}, "Ti": {"anions_around": 5.375, "median_bond_angstrom": 1.908}}, "largest_force_left_ev_angstrom": 0.026, "structure_from_learned_potential": {"lattice_angstrom": [[11.01, 0.0, 0.0], [0.0, 11.01, 0.0], [0.0, 0.0, 11.01]], "sites_fractional": [["O", 0.8623, 0.1611, 0.2467], ["Sc", 0.7839, 0.1276, 0.4209], ["Sc", 0.3503, 0.0273, 0.7756], ["O", 0.3191, 0.6565, 0.2254], ["Sc", 0.6014, 0.8708, 0.9406], ["O", 0.578, 0.5294, 0.7795], ["O", 0.6654, 0.2785, 0.3625], ["Sc", 0.2372, 0.504, 0.1635], ["O", 0.5403, 0.7157, 0.6229], ["O", 0.3776, 0.1623, 0.1131], ["Sc", 0.2205, 0.1796, 0.4966], ["O", 0.1186, 0.1693, 0.3311], ["O", 0.0131, 0.6438, 0.8119], ["O", 0.5268, 0.3181, 0.6625], ["Ti", 0.0248, 0.9877, 0.5868], ["Sc", 0.0579, 0.0307, 0.8874], ["O", 0.4581, 0.9843, 0.6407], ["O", 0.4092, 0.3854, 0.2164], ["Sc", 0.6097, 0.8974, 0.6076], ["O", 0.2717, 0.6738, 0.8372], ["O", 0.3898, 0.5273, 0.0339], ["Sc", 0.2551, 0.7694, 0.3498], ["O", 0.1067, 0.6623, 0.4088], ["Ti", 0.4016, 0.3031, 0.7694], ["O", 0.7039, 0.9467, 0.2502], ["O", 0.4174, 0.8226, 0.3976], ["O", 0.3213, 0.4432, 0.7858], ["O", 0.6342, 0.4899, 0.1293], ["O", 0.3923, 0.2067, 0.4357], ["O", 0.1102, 0.209, 0.8942], ["Sc", 0.7579, 0.3274, 0.1991], ["Sc", 0.5265, 0.1435, 0.9757], ["Sc", 0.8721, 0.8135, 0.7919], ["O", 0.6076, 0.1602, 0.8134], ["O", 0.6476, 0.8286, 0.4403], ["O", 0.8862, 0.6918, 0.4145], ["O", 0.4741, 0.8558, 0.1386], ["Sc", 0.7711, 0.4096, 0.4703], ["O", 0.7997, 0.6769, 0.6842], ["Sc", 0.4291, 0.5868, 0.8643], ["Ti", 0.544, 0.8946, 0.2982], ["O", 0.1576, 0.6075, 0.6166], ["O", 0.6959, 0.8998, 0.7784], ["O", 0.5111, 0.3442, 0.9181], ["O", 0.8079, 0.7663, 0.9601], ["Sc", 0.9984, 0.3097, 0.6219], ["Sc", 0.0301, 0.3026, 0.2404], ["O", 0.6018, 0.251, 0.1213], ["Ti", 0.5058, 0.3993, 0.0831], ["Sc", 0.7732, 0.7803, 0.303], ["Sc", 0.5144, 0.6704, 0.4411], ["O", 0.8307, 0.25, 0.7961], ["Sc", 0.4768, 0.6727, 0.1386], ["Sc", 0.6666, 0.3468, 0.7934], ["O", 0.4473, 0.9689, 0.9254], ["Sc", 0.0628, 0.9977, 0.3176], ["O", 0.5999, 0.7036, 0.2654], ["O", 0.3322, 0.1848, 0.6652], ["Sc", 0.9475, 0.2915, 0.9286], ["Ti", 0.654, 0.5936, 0.6482], ["O", 0.658, 0.0658, 0.5347], ["O", 0.1675, 0.3572, 0.541], ["O", 0.8441, 0.6578, 0.1697], ["O", 0.073, 0.1462, 0.6165], ["Sc", 0.975, 0.7592, 0.0673], ["Sc", 0.3379, 0.9832, 0.1397], ["O", 0.7923, 0.4733, 0.91], ["O", 0.0829, 0.6198, 0.1312], ["Sc", 0.5025, 0.1564, 0.5714], ["O", 0.1857, 0.958, 0.7613], ["O", 0.0352, 0.8488, 0.9172], ["Sc", 0.8849, 0.5228, 0.7628], ["Sc", 0.4788, 0.2221, 0.2785], ["Ti", 0.9895, 0.6652, 0.5418], ["Sc", 0.772, 0.0793, 0.8329], ["Sc", 0.8211, 0.0282, 0.1281], ["Sc", 0.9783, 0.5783, 0.2801], ["O", 0.2077, 0.9064, 0.2452], ["O", 0.3449, 0.5689, 0.4535], ["O", 0.1297, 0.4529, 0.3122], ["O", 0.6793, 0.0234, 0.0025], ["Sc", 0.1601, 0.5266, 0.7766], ["O", 0.9414, 0.8965, 0.19], ["O", 0.9052, 0.0994, 0.9742], ["Sc", 0.7355, 0.6054, 0.0199], ["O", 0.4663, 0.0361, 0.2833], ["O", 0.1842, 0.0439, 0.0399], ["O", 0.8648, 0.2573, 0.5136], ["O", 0.1552, 0.9695, 0.4811], ["Sc", 0.1426, 0.7832, 0.7789], ["O", 0.7527, 0.4384, 0.6576], ["O", 0.9234, 0.9935, 0.7477], ["O", 0.9116, 0.3387, 0.0976], ["O", 0.3514, 0.1846, 0.8883], ["Ti", 0.2302, 0.2005, 0.0145], ["O", 0.5634, 0.6895, 0.9709], ["O", 0.875, 0.4256, 0.3139], ["Ti", 0.1986, 0.5126, 0.4741], ["O", 0.9223, 0.9966, 0.4569], ["O", 0.9509, 0.5034, 0.5618], ["O", 0.011, 0.8102, 0.6348], ["O", 0.1678, 0.329, 0.1049], ["O", 0.0239, 0.4021, 0.7847], ["O", 0.6407, 0.5449, 0.4853]]}, "structure_after_r2scan": {"lattice_angstrom": [[10.714, 0.131, -0.385], [0.131, 11.136, -0.371], [-0.385, -0.371, 11.081]], "sites_fractional": [["O", 0.8934, 0.1425, 0.2633], ["Sc", 0.7829, 0.1207, 0.4251], ["Sc", 0.3451, 0.02, 0.7511], ["O", 0.3079, 0.6731, 0.2233], ["Sc", 0.6082, 0.8526, 0.9096], ["O", 0.5779, 0.538, 0.771], ["O", 0.675, 0.2759, 0.3605], ["Sc", 0.2452, 0.5111, 0.1636], ["O", 0.547, 0.7237, 0.6013], ["O", 0.3692, 0.17, 0.1253], ["Sc", 0.2244, 0.2313, 0.5034], ["O", 0.1496, 0.1561, 0.3265], ["O", 0.0279, 0.6324, 0.7947], ["O", 0.5384, 0.2993, 0.6741], ["Ti", 0.0428, 0.9728, 0.5923], ["Sc", 0.0532, 0.0176, 0.8957], ["O", 0.4583, 0.9866, 0.6204], ["O", 0.4135, 0.4005, 0.2175], ["Sc", 0.6163, 0.8998, 0.5969], ["O", 0.2819, 0.6498, 0.8227], ["O", 0.3905, 0.5379, 0.0465], ["Sc", 0.2448, 0.7845, 0.3633], ["O", 0.1056, 0.6557, 0.3928], ["Ti", 0.4203, 0.2822, 0.7831], ["O", 0.6976, 0.9734, 0.2678], ["O", 0.4204, 0.8364, 0.3942], ["O", 0.3176, 0.4129, 0.7946], ["O", 0.662, 0.4766, 0.1345], ["O", 0.3909, 0.2579, 0.4412], ["O", 0.0911, 0.1976, 0.8831], ["Sc", 0.758, 0.3232, 0.2034], ["Sc", 0.5114, 0.1079, 0.9944], ["Sc", 0.8744, 0.8035, 0.7938], ["O", 0.594, 0.171, 0.8526], ["O", 0.6561, 0.832, 0.4307], ["O", 0.8836, 0.6927, 0.3984], ["O", 0.4338, 0.904, 0.1545], ["Sc", 0.794, 0.4068, 0.4798], ["O", 0.7844, 0.6713, 0.6967], ["Sc", 0.4307, 0.5568, 0.871], ["Ti", 0.5358, 0.9175, 0.3063], ["O", 0.1658, 0.6356, 0.6028], ["O", 0.7104, 0.9069, 0.7704], ["O", 0.5235, 0.3839, 0.9195], ["O", 0.8058, 0.7535, 0.9507], ["Sc", 0.968, 0.2198, 0.6922], ["Sc", 0.0387, 0.2892, 0.2407], ["O", 0.593, 0.2504, 0.1209], ["Ti", 0.5143, 0.4089, 0.0889], ["Sc", 0.7757, 0.7947, 0.293], ["Sc", 0.5284, 0.6777, 0.4143], ["O", 0.8334, 0.2483, 0.8234], ["Sc", 0.4414, 0.7201, 0.1217], ["Sc", 0.6752, 0.3592, 0.8017], ["O", 0.452, 0.9479, 0.8845], ["Sc", 0.0415, 0.0003, 0.3286], ["O", 0.5886, 0.7287, 0.2385], ["O", 0.3369, 0.1824, 0.6588], ["Sc", 0.9672, 0.3366, 0.9448], ["Ti", 0.6433, 0.591, 0.6377], ["O", 0.6647, 0.0689, 0.5428], ["O", 0.1939, 0.4019, 0.5594], ["O", 0.8401, 0.661, 0.1614], ["O", 0.0996, 0.1311, 0.5943], ["Sc", 0.975, 0.754, 0.0663], ["Sc", 0.2964, 0.0271, 0.204], ["O", 0.8184, 0.4773, 0.9116], ["O", 0.0721, 0.6045, 0.123], ["Sc", 0.4975, 0.152, 0.5543], ["O", 0.1772, 0.9444, 0.7509], ["O", 0.0392, 0.8359, 0.9151], ["Sc", 0.8918, 0.5214, 0.7498], ["Sc", 0.482, 0.2475, 0.2882], ["Ti", 0.9938, 0.673, 0.5317], ["Sc", 0.7641, 0.0807, 0.8448], ["Sc", 0.8149, 0.0219, 0.1342], ["Sc", 0.9731, 0.5713, 0.2703], ["O", 0.1781, 0.9041, 0.2472], ["O", 0.3588, 0.5907, 0.4422], ["O", 0.1463, 0.4432, 0.3076], ["O", 0.6645, 0.9976, 0.0107], ["Sc", 0.1657, 0.5003, 0.7256], ["O", 0.923, 0.8859, 0.1974], ["O", 0.8937, 0.046, 0.9773], ["Sc", 0.7282, 0.6045, 0.0178], ["O", 0.4605, 0.0655, 0.3333], ["O", 0.1703, 0.0594, 0.0529], ["O", 0.8726, 0.2489, 0.5334], ["O", 0.144, 0.9071, 0.4785], ["Sc", 0.1515, 0.7625, 0.7728], ["O", 0.7494, 0.4314, 0.657], ["O", 0.9323, 0.0357, 0.7356], ["O", 0.9034, 0.3029, 0.0996], ["O", 0.3498, 0.173, 0.8914], ["Ti", 0.2254, 0.2016, 0.0083], ["O", 0.5548, 0.6933, 0.9742], ["O", 0.8931, 0.4121, 0.3159], ["Ti", 0.2146, 0.5292, 0.4596], ["O", 0.9198, 0.9917, 0.4644], ["O", 0.9435, 0.5256, 0.5597], ["O", 0.9877, 0.81, 0.6424], ["O", 0.1496, 0.3361, 0.0821], ["O", 0.0258, 0.3891, 0.7703], ["O", 0.6482, 0.5416, 0.4711]]}, "run_times": ["r²SCAN and HSE06 on the channel's crystal in our DFT code (8 atoms): 28 s on 16 vCPUs (AMD EPYC).", "melt, quench and vibrations of the glass with PET-MAD, 6 runs (104 atoms): 1,713 to 5,032 s each on 4 vCPUs (AMD EPYC).", "r²SCAN relaxation of the glass in our DFT code, 6 runs (104 atoms): 136 to 363 s each on 16 vCPUs (AMD EPYC).", "levels of the glass in our DFT code, once with HSE06 and twice with dielectric-dependent PBE0, 6 runs (104 atoms): 237 to 515 s each on 16 vCPUs (AMD EPYC, Intel Xeon).", "melt and quench of the insulator on the channel with PET-MAD, 10 runs (243 atoms): 676 to 1,397 s each on 16 vCPUs (AMD EPYC, Intel Xeon).", "r²SCAN relaxation of the stack in our DFT code, 10 runs (243 atoms): 240 to 429 s each on 16 vCPUs (AMD EPYC, Intel Xeon)."]}